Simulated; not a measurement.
{"formula": "CaMgIn4S8", "space_group": "R3m", "property": "lattice thermal conductivity", "of": {"temperature_K": 600}, "method": {"name": "the phonons' Boltzmann equation with three-phonon, four-phonon and isotope scattering, and wave-like tunnelling between branches, on forces from r²SCAN", "program": "The DFT code, phono3py 4.13 and FourPhonon 1.3, with our own scripts for the force constants", "known_error": "In our test of r²SCAN near 300 K on 7 crystals with such strongly damped phonons, it was typically a factor of 1.4 from the measured value, and mostly too low."}, "notes": ["The crystal is taken as perfectly ordered, and any mixing of its elements on one kind of site, as in a solid solution, would usually lower the conductivity, and greatly if their masses differ widely.", "The conductivity is a mean over directions, for the perfect lattice as it is at 0 K, whether or not that survives to this temperature.", "The force constants were fitted to the forces in 100 randomly displaced supercells, with Born charges found by perturbation theory with r²SCAN.", "The strongest bonds set the cubic forces' share, which says little of a loosely held atom.", "The carriers' medians are weighted by the heat that each mode carries, and that of the free path needn't be the product of the other two. These medians follow whichever modes still carry the heat, so more scattering can raise them.", "Branches are counted from the lowest at each wavevector.", "The phonons' mesh has 729 wavevectors, and a listed mode's share of the heat is that of all its equivalent wavevectors together. The modes nearest Γ also stand for the longer waves that the mesh misses, so their shares, and those of the lowest frequencies, depend on the mesh. The four-phonon rates are sampled at random, so the lifetime and share of a mode that is scattered mostly that way can be far off.", "Tunnelling between branches is in the conductivity, and is left out of the shares of the heat and of the medians.", "An element's sites are numbered in the order in which the structure lists them.", "Wavevectors q are in the reciprocal axes of the conventional cell."], "caution": "Some of these results are doubtful; see the notes after them.", "values": {"conductivity_W_per_m_K": 1.1, "conductivity_by_axis_W_per_m_K": {"a": 1.1, "b": 1.1, "c": 1.0}, "isotopically_pure_conductivity_W_per_m_K": 1.1, "conductivity_in_100_nm_grains_W_per_m_K": 0.88, "conductivity_by_axis_within_one_100_nm_grain_W_per_m_K": {"a": 0.9, "b": 0.9, "c": 0.85}, "frequency_below_which_heat_is_carried_in_100_nm_grains_cm-1": {"50%": 36, "90%": 123}, "percent_of_heat_by_the_lowest_three_branches_in_100_nm_grains": 66, "lattice_thermal_diffusivity_mm2_per_s": 0.62, "isochoric_heat_capacity_MJ_per_m3_K": 1.71, "heat_carriers": {"median_free_path_nm": 18, "median_speed_km_per_s": 2.3, "median_lifetime_ps": 6.9, "percent_of_heat_capacity_that_carries_half_the_heat": 0.36}, "frequency_below_which_heat_is_carried_cm-1": {"50%": 29, "90%": 110}, "percent_of_heat_by_frequency_cm-1": {"0 to 20": 13, "20 to 40": 55, "40 to 60": 9, "60 to 80": 7, "80 to 100": 4, "100 to 120": 4, "120 to 140": 3, "140 to 160": 0, "160 to 180": 1, "over 180": 4}, "percent_of_heat_by_branch": {"1": 21, "2": 30, "3": 23, "4": 2, "5": 1, "6": 6, "7 to 42": 16}, "modes_that_carry_the_most_heat": [{"branch": 3, "at": "q = (1/9, 0, 0)", "equivalent_wavevectors": 6, "frequency_cm-1": 28, "speed_km_per_s": 5.0, "lifetime_ps": 19, "percent_of_heat": 11.8}, {"branch": 2, "at": "q = (1/9, 0, 0)", "equivalent_wavevectors": 6, "frequency_cm-1": 13, "speed_km_per_s": 2.4, "lifetime_ps": 36, "percent_of_heat": 5.3}, {"branch": 3, "at": "q = (0, 0, 1/3)", "equivalent_wavevectors": 2, "frequency_cm-1": 29, "speed_km_per_s": 4.9, "lifetime_ps": 17, "percent_of_heat": 4.2}, {"branch": 2, "at": "q = (1/9, 0, 1/3)", "equivalent_wavevectors": 6, "frequency_cm-1": 21, "speed_km_per_s": 2.8, "lifetime_ps": 20, "percent_of_heat": 3.6}, {"branch": 1, "at": "q = (1/9, 0, 0)", "equivalent_wavevectors": 6, "frequency_cm-1": 10, "speed_km_per_s": 2.0, "lifetime_ps": 34, "percent_of_heat": 3.6}, {"branch": 3, "at": "q = (1/9, 0, 1/3)", "equivalent_wavevectors": 6, "frequency_cm-1": 38, "speed_km_per_s": 4.3, "lifetime_ps": 7.5, "percent_of_heat": 3.2}, {"branch": 3, "at": "q = (0, 1/9, 1/3)", "equivalent_wavevectors": 6, "frequency_cm-1": 35, "speed_km_per_s": 4.1, "lifetime_ps": 6.9, "percent_of_heat": 2.7}, {"branch": 1, "at": "q = (0, 1/9, 1/3)", "equivalent_wavevectors": 6, "frequency_cm-1": 20, "speed_km_per_s": 2.6, "lifetime_ps": 16, "percent_of_heat": 2.5}], "heat_capacity_weighted_anharmonic_linewidth_percent_of_frequency": 7.8, "cubic_forces_at_classical_thermal_displacements_percent_of_harmonic": 29, "four_phonon_percent_of_heat_carrying_phonons_scattering": 17, "tunnelling_percent_of_conductivity": 34}, "structure": {"cell": {"a": 7.781, "c": 18.93}, "sites": [["Ca", "3a", 0, 0, 0], ["Mg", "3a", 0, 0, 0.3747], ["In", "3a", 0, 0, 0.7592], ["In", "9b", 0.1617, 0.8383, 0.2141], ["S", "3a", 0, 0, 0.1391], ["S", "3a", 0, 0, 0.623], ["S", "9b", 0.1537, 0.8463, 0.4651], ["S", "9b", 0.1844, 0.8156, 0.9586]], "relaxed_in": "r²SCAN", "starting_structure": "a calculated one from the Alexandria database"}, "ground_state": {"method": "r²SCAN", "program": "dft", "energy_above_hull_meV_per_atom": 55, "magnetic_order": "none"}, "notes_on_the_results": {"notes": ["The conductivity would be 14% higher without four-phonon scattering, and unchanged in the relaxation-time approximation.", "Our own correction for the longest sound waves, which phono3py's mesh samples poorly, gives 11% of the conductivity.", "The grains' walls are taken to scatter every phonon. The conductivity in grains includes 0.35 W/(m K) of tunnelling, which was calculated again with the walls' scattering added to the modes' widths. The values by axis within one grain include tunnelling.", "Tunnelling isn't calculated again for the mean values without four-phonon scattering and with one isotope of each element, but is held at 0.35 W/(m K).", "By the fitted force constants, the lowest optical mode at Γ is 46 cm⁻¹, moving the atoms mostly perpendicular to c, with 84% of its kinetic energy on In (84% on In2) and 16% on S (15% on S4); and the lowest mode of the waves that double the cell, at q = (1/2, 0, 1/2), is 32 cm⁻¹, moving the atoms mostly perpendicular to c, with 62% of its kinetic energy on In (59% on In2) and 29% on S (16% on S4). Under 40 cm⁻¹ the fit can be off by tens of cm⁻¹, and can hide a weak instability. A mode can be low because its atoms are heavy, so these shares needn't show which atom is held most loosely.", "At 600 K its phonons are strongly damped. Heat then also shifts their frequencies, which is left out, and can change the value by a third or more.", "A separate calculation of its harmonic spectrum, by frozen waves, found no imaginary mode at its own wavevectors.", "The remaining notes are on the crystal's structure and ground state.", "At its size, the gap in r²SCAN is typically 20 to 40% too narrow, by our tests, and can be under half the real one."]}, "run_times": {"this_property": ["Drawing of randomly displaced supercells: 2 s on 4 vCPUs (AMD EPYC).", "r²SCAN single point, 104 runs: from 7 s (42 atoms, 9 k-points) to 39 s (70 atoms, 18 k-points) on 16 vCPUs (AMD EPYC), summing to 26 min.", "r²SCAN DFPT permittivity and Born charges with their ground state (14 atoms, 4×4×4 k-mesh, further k-points of its own for the field's response): 88 s on 16 vCPUs (AMD EPYC).", "phono3py and FourPhonon, phonon Boltzmann transport with three-phonon scattering and randomly sampled four-phonon processes, after a fit of force constants to given forces (14 atoms, 729 three-phonon q-points): 4.9 min on 16 vCPUs (AMD EPYC).", "Together these used 8.6 vCPU-hours."]}}